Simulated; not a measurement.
{"formula": "SrBiAs", "space_group": "Cmcm", "property": "plasma frequency and Fermi velocity", "method": {"name": "r²SCAN+rVV10", "program": "The DFT code and BoltzTraP2 26.3.1", "known_error": "In our tests on 28 metals, its plasma frequencies missed the measured ones by 13% in the median and were mostly too high, most of all in the magnets Fe and FeSn, at 1.7 and 2.6 times the measured."}, "caution": "Some of these results are doubtful; see the notes after them.", "values": {"plasma_frequency_eV": null, "rms_fermi_velocity_1e5_m_per_s": null, "resistivity_times_mean_free_path_1e-16_ohm_m2": null}, "structure": {"cell": {"a": 4.531, "b": 18.227, "c": 4.362}, "sites": [["Sr", "4c", 0, 0.0955, 0.25], ["Bi", "4c", 0, 0.7448, 0.25], ["As", "4c", 0, 0.4626, 0.25]], "relaxed_in": "r²SCAN+rVV10", "starting_structure": "a calculated one from the Alexandria database"}, "ground_state": {"method": "r²SCAN+rVV10", "program": "dft", "energy_above_hull_meV_per_atom": 43, "magnetic_order": "none"}, "notes_on_the_results": {"notes": ["The sums over the Fermi surface are at 300 K, without spin–orbit coupling. The plasma frequency is Drude's, unscreened. All electrons are taken to have one mean free path λ, which isn't calculated. Correlations that make electrons heavier are left out. The figures below failed a check, so they are only a guide, and aren't given as values.", "The plasma frequency is 5.98 eV along c, 5.95 along a and 1.14 along b, with a root mean square of 4.91. The root-mean-square velocity is 8.80 × 10⁵ m/s. On their own k-mesh, these sums have 0.36 states per eV and atom at the Fermi level.", "The resistivity times λ is 14.4 × 10⁻¹⁶ Ω m² along c, 14.5 along a and 202 along b, with a harmonic mean of 20.9.", "These figures aren't quite converged: between the two densest k-meshes that were used, the lowest, the middle and the highest plasma frequency differ by 0.01, 0.34 and 0.12 eV, and their root mean square by 4%.", "These figures fail our check of the slopes at some points, where the interpolated ones are about 9% too shallow.", "The remaining notes are on the crystal's structure and ground state.", "Another structure of this formula, one from Alexandria in space group Cmcm, which starts out like the crystal and relaxes to a lower minimum, lies 5 meV per atom below the crystal."]}, "run_times": {"this_property": ["r²SCAN+rVV10 single point with band energies (6 atoms, 280 k-points, bands at 85 k-points): 19 s on 4 vCPUs (AMD EPYC).", "r²SCAN+rVV10 single point with band energies, 14 runs (6 atoms, 280 k-points): from 6 s (bands at 513 k-points) to 38 s (bands at 2,484 k-points) on 16 vCPUs (AMD EPYC), summing to 4.5 min.", "BoltzTraP2, band interpolation and Boltzmann transport, 4 runs (6 atoms, 4 bands): from 4 s (85 irreducible k-points) to 12 s (1,243 irreducible k-points) on 4 vCPUs (Intel Xeon), summing to 28 s.", "BoltzTraP2, band interpolation and Boltzmann transport, 2 runs (6 atoms, 4 bands): 51 s (3,553 irreducible k-points) and 6.0 min (9,936 irreducible k-points) on 32 vCPUs (AMD EPYC).", "Together these used 4.9 vCPU-hours."]}}